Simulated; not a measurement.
{"formula": "HfNbMnFe", "space_group": "F-43m", "property": "Bader charges", "method": {"name": "r²SCAN, with Bader's analysis of the density", "program": "our DFT code", "known_error": "In our tests on over 100 crystals, our DFT code's and VASP's mean charges of an element differed by 0.01 e in the median, and by about 0.3 e at most, in perchlorates, where our DFT code's match a calculation with all the electrons."}, "notes": ["A Bader charge is not an oxidation state: in a salt it's usually smaller, and in an alloy it also counts how the atoms share the space.", "Our own script averages the atoms' charges, and gives any maximum of the density on a bond between two like atoms of a non-metal or metalloid to those atoms.", "Electrons between the atoms, as in an electride, count as an atom's unless the density has a maximum there.", "The values leave out spin–orbit coupling.", "The remaining notes are on the crystal's structure and ground state.", "r²SCAN puts the magnetic metals Cr, Fe and Co too low in energy beside many of their compounds, so one that has been made can seem unstable, most of all where that element is among its competing phases.", "r²SCAN can give a metal moments that are too large, or that the real one lacks, and can choose the wrong order."], "values": {"mean_charges_e": {"Hf": 1.29, "Nb": 0.69, "Mn": -0.89, "Fe": -1.09}, "mean_basin_volumes_Å3": {"Hf": 13.2, "Nb": 14.9, "Mn": 15.3, "Fe": 15.6}}, "structure": {"cell": {"a": 6.181}, "sites": [["Hf", "4a", 0, 0, 0], ["Nb", "4b", 0.5, 0.5, 0.5], ["Mn", "4c", 0.25, 0.25, 0.25], ["Fe", "4d", 0.75, 0.75, 0.75]], "relaxed_in": "r²SCAN", "starting_structure": "a calculated one from the Alexandria database"}, "ground_state": {"method": "r²SCAN", "program": "our DFT code", "energy_above_hull_meV_per_atom": 162, "magnetic_order": "antiferromagnetic"}, "run_times": {"this_property": ["Our DFT code, r²SCAN single point with Bader charges, 2 runs (8 atoms, 2,048 k-points, spin-polarised): 93 s to 3.6 min each on 16 vCPUs (Intel Xeon)."]}}